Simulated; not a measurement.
{"formula": "ZnAl10O16", "space_group": "R3m", "property": "point defect", "of": {"defect": "O vacancy", "site": ["O", "9b", 0.1875, 0.8125, 0.0217]}, "method": {"name": "HSE06 supercell at one k-point, with the atoms held where r²SCAN left them after a search in PBEsol, and corrected for its size", "program": "VASP 6.6.1, with our DFT code for the band gap and the permittivities, and pydefect 0.10.1 for the correction", "known_error": "Seven anion vacancies' levels were 0.5 eV from measured ones on average."}, "notes": ["But for a few atoms, the crystal's cell is nearly 2 copies of a smaller one. The smaller cell's bands and phonon branches are folded into this one's zone, so a gap may be direct, or a state or mode lie at Γ, only by that folding.", "The remaining notes are on the crystal's structure and ground state.", "The gap in r²SCAN is typically 20 to 30% too narrow, by our tests."], "caution": "Some of these results are doubtful; see the notes after them.", "structure": {"cell": {"a": 5.656, "c": 27.116}, "sites": [["Zn", "3a", 0, 0, 0.0002], ["Al", "3a", 0, 0, 0.1185], ["Al", "3a", 0, 0, 0.3118], ["Al", "3a", 0, 0, 0.5001], ["Al", "3a", 0, 0, 0.6213], ["Al", "9b", 0.1615, 0.8385, 0.8895], ["Al", "9b", 0.1686, 0.8314, 0.3968], ["O", "3a", 0, 0, 0.1874], ["O", "3a", 0, 0, 0.4344], ["O", "3a", 0, 0, 0.6878], ["O", "3a", 0, 0, 0.9273], ["O", "9b", 0.1542, 0.8458, 0.2676], ["O", "9b", 0.165, 0.835, 0.7629], ["O", "9b", 0.166, 0.834, 0.5237], ["O", "9b", 0.1875, 0.8125, 0.0217]], "relaxed_in": "r²SCAN", "starting_structure": "a calculated one from the Materials Project"}, "values": {"host_band_gap_eV": 6.41, "stable_charges": [2, 1, 0], "further_charges_may_be_stable": true, "transition_levels": [{"charges": "+2/+1", "above_valence_band_eV": 3.05, "below_conduction_band_eV": 3.36}, {"charges": "+1/0", "above_valence_band_eV": 3.36, "below_conduction_band_eV": 3.05}]}, "ground_state": {"method": "r²SCAN", "program": "our DFT code", "energy_above_hull_meV_per_atom": 29, "magnetic_order": "none"}, "notes_on_the_results": {"notes": ["Charges from +2 to 0 were calculated, in a supercell of 81 atoms whose images lie 9.6 Å apart. There, at one mean-value k-point, away from Γ, VASP relaxed nine defect structures with PBEsol, and then, with r²SCAN, the best at each charge that the defect held. A relaxation stops, often at its first step in the second functional, once it is predicted to gain under 4 meV more in the first or 8 meV in the second, and that gain is counted. One that runs out of steps may have up to 50 meV left. The size correction (after Kumagai and Oba) uses a static permittivity of 8.4 to 8.6 by axis. Of three sites it is on the one that is lowest at a charge of +2, by 0.72 and 1.51 eV in PBEsol. Its other charges were started only there, and on another site its levels may differ. Of the eight sites that O has, only three were calculated.", "VASP then ran HSE06 on three of the defect's structures and on the perfect cell, with the atoms held. Those are the states that were stable in r²SCAN or might become so, and the hybrid hasn't tested any other charge. The valence-band top is the perfect cell's highest level, moved by r²SCAN's step from its k-point to the true top, and the gap of 6.4 eV is HSE06's by our DFT code.", "As the Fermi level rises through the gap, the defect's charge goes from +2 to +1, then 0. (+2/+1) lies 3.05 eV above the valence-band top and 3.36 eV below the conduction-band bottom. (+1/0) lies 3.36 eV above the valence-band top and 3.05 eV below the conduction-band bottom. No negative state was found to be stable in the gap.", "Counting from the valence-band top, the study from r²SCAN's energies, in the same gap, has (+2/+1) at 3.04 eV; (+1/0) at 3.42 eV.", "At a charge of +2, its 3 nearest Al (at first 1.85 to 1.92 Å away) move about 0.2 Å outwards, and its nearest Zn (at first 1.93 Å away) moves about 0.35 Å outwards. At a charge of +1, with one unpaired electron and 35% of the atoms' spin on one Zn, its 3 nearest Al (at first 1.85 to 1.92 Å away) move about 0.15 Å outwards, and its nearest Zn (at first 1.93 Å away) moves about 0.15 Å inwards. At a charge of 0, its 3 nearest Al (at first 1.85 to 1.92 Å away) move by under 0.05 Å on average, and its nearest Zn (at first 1.93 Å away) moves about 0.45 Å inwards.", "No run was made at a negative charge, since the search stops where PBEsol shows no level of the defect's own for more electrons, so such a state isn't ruled out.", "HSE06 often makes so wide a gap too narrow, by a few tenths of an eV or, in the widest, by over 2 eV, so levels may lie further from one edge or both than is given, and one just inside the true gap may be missed."]}, "run_times": {"this_property": ["Our DFT code, r²SCAN single point (27 atoms, 32 k-points): 10 s on 4 vCPUs (Intel Xeon Platinum 8488C).", "Our DFT code, HSE06 single point with band energies (27 atoms, 25 k-points, bands at 1 k-point): 41 s on 16 vCPUs (AMD EPYC).", "Our DFT code, r²SCAN single point with band energies (27 atoms, 108 k-points, bands at 4 k-points): 18 s on 4 vCPUs (AMD EPYC).", "Our DFT code, r²SCAN DFPT Γ-point phonons, permittivity and Born charges with their ground state (27 atoms, 32 k-points, further k-points of its own for the field's response): 43 s on 16 vCPUs (AMD EPYC).", "pydefect, finite-size charge corrections, 10 runs: 2 to 3 s each on 4 vCPUs, summing to 23 s.", "Its runs, timed or not, include those on the perfect crystal, and the semilocal search for the defect's structures."]}}